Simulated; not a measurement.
{"formula": "KNi(SO4)2", "space_group": "P-3", "property": "relaxed structure and formation energy", "method": {"name": "r²SCAN+U (U = 2.4 eV on Ni)", "program": "dft", "known_error": "On oxides and halides with a U in our tests, it missed measured formation enthalpies by 0.03 eV per atom and volumes by 1% on average. Its competing phases and elements may have used any of our builds. Put on one zero, their energies agreed within 0.13 meV per atom in nine of ten, but about one magnetic run in fifty ended in another state."}, "notes": ["A learned potential took the relaxation's first steps, and DFT finished it. No distortion of lower symmetry was looked for, except any that an order of spins or orbitals brings, so the crystal may be unstable against one.", "The hull is built from a list of measured and predicted phases of these elements, in the same method. Most of those were relaxed by a learned potential and then loosely by DFT, which in a few left the potential's cell as it was.", "The energies of the metals with a U, and of O₂, F₂ and Cl₂, each have a shift that is fitted to measured formation enthalpies.", "A label such as O1 counts that element's sites, in the structure's order.", "The formation energy is relative to bcc K, Ni's fitted energy, orthorhombic S₈ and O₂'s fitted energy.", "Our list of phases has no other structure of this formula, so none was compared.", "Its gap is called direct or indirect in the zone of the magnetic cell, which is twice as large as the crystal's primitive cell and folds its bands.", "In our tests on oxides of divalent Mn or Ni, the gap in r²SCAN with a U was mostly too narrow, by up to 1.8 eV.", "r²SCAN+U can choose the wrong magnetic order, or give one to a crystal that really has none."], "caution": "Some of these results are doubtful; see the notes after them.", "values": {"formation_energy_eV_per_atom": -1.578, "energy_above_hull_meV_per_atom": 54, "band_gap_eV": 0.17, "gap_is_direct": false, "least_direct_gap_eV": 0.26, "density_g_per_cm3": 3.09, "volume_Å3_per_atom": 13.0, "magnetic_order": "antiferromagnetic", "kind_of_order_is_decided_in_this_method": true, "net_moment_μB_per_formula_unit": 0.0, "dimensions_of_bonding": 3, "is_polar": false, "nearest_neighbours_Å": {"S–O": 1.46, "Ni–O": 1.99, "K–O": 2.87}, "neighbours": {"K": "12 O (6 at 2.87 and 6 at 3.21 Å)", "Ni": "6 O at 1.99 Å [NiO₆ octahedron]", "S": "4 O (1 at 1.46 and 3 at 1.49 Å)", "O1": "1 S at 1.46 Å and 3 K at 2.87 Å", "O2": "1 S at 1.49 Å, 1 Ni at 1.99 Å (S–O–Ni 135°) and 1 K at 3.21 Å"}, "shortest_distances_of_other_pairs_Å": {"K–S": 3.59, "K–Ni": 4.0}, "lowest_mixture_of_other_formulas": [{"formula": "NiSO4", "space_group": "Cmcm", "share_of_atoms": 0.5, "formation_energy_eV_per_atom": -1.521, "structure_is_from": "the Materials Project"}, {"formula": "K2S2O7", "space_group": "C2/c", "share_of_atoms": 0.458, "formation_energy_eV_per_atom": -1.902, "structure_is_from": "the Materials Project"}, {"formula": "O2", "share_of_atoms": 0.042}], "energy_above_that_mixture_meV_per_atom": 54}, "structure": {"cell": {"a": 4.745, "c": 7.998}, "sites": [["K", "1a", 0, 0, 0], ["Ni", "1b", 0, 0, 0.5], ["S", "2d", "1/3", "2/3", 0.29], ["O", "2d", "1/3", "2/3", 0.1076], ["O", "6g", 0.0529, 0.3559, 0.3494]], "relaxed_in": "r²SCAN+U (U = 2.4 eV on Ni)", "before_relaxation": {"source": "a calculated one from the Alexandria database", "space_group": "P-3", "cell": {"a": 4.921, "c": 8.04}, "sites": [["K", "1a", 0, 0, 0], ["Ni", "1b", 0, 0, 0.5], ["S", "2d", "1/3", "2/3", 0.2858], ["O", "2d", "1/3", "2/3", 0.1018], ["O", "6g", 0.0713, 0.3593, 0.3438]]}}, "notes_on_the_results": {"notes": ["Through its 6 O, Ni shares corners with 6 S. Through its 4 O, S shares corners with 3 Ni. That count leaves out K.", "The relaxed crystal is itself among the listed phases, one from Alexandria.", "A distortion to a lower symmetry strains the crystal by up to 1.9% and shifts atoms by up to 0.05 Å, which is averaged out in the structure that is given. Before that averaging, Ni has 6 O (4 at 1.94 and 2 at 2.07 Å).", "Occupations of the d shells' natural orbitals, out of 1 for each spin, with U = 2.4 eV on Ni: Ni, majority 1.00 × 3, 0.99, 0.79 and minority 1.00 × 2, 0.99, 0.20, 0.15.", "The electrons with a U may settle in several states, and this is the lowest that a search found in this cell."]}, "run_times": {"relaxation_and_ground_state": ["The learned potential PET-OMat, first guess at the structure, which DFT may not use (12 atoms): 10 s on 4 vCPUs (AMD EPYC).", "r²SCAN+U single point, 10 runs: from 11 s (12 atoms, 196 k-points, light settings) to 33 s (12 atoms, 75 k-points, spin-polarised) on 4 vCPUs (Intel Xeon), summing to 3.7 min.", "r²SCAN+U single point, 16 runs (spin-polarised): from 12 s (24 atoms, 98 k-points, light settings) to 84 s (48 atoms, 48 k-points, light settings) on 16 vCPUs (Intel Xeon), summing to 6.9 min.", "r²SCAN+U search for the lowest filling of the orbitals, 3 runs (spin-polarised, light settings): from 18 s to 44 s (both of those: 12 atoms, 18 k-points) on 4 vCPUs (Intel Xeon), summing to 95 s.", "r²SCAN+U relaxation, 5 runs (spin-polarised): from 31 s (12 atoms, 288 k-points, 8 steps) to 2.2 min (12 atoms, 256 k-points, 15 steps) on 16 vCPUs (Intel Xeon), summing to 5.2 min.", "r²SCAN+U single point with band energies, 3 runs (24 atoms, 128 k-points, spin-polarised): from 23 s (bands at 15 k-points) to 73 s (bands at 259 k-points) on 16 vCPUs (Intel Xeon), summing to 2.7 min.", "Together these used 4.3 vCPU-hours."]}}